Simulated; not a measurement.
{"formula": "RhSbO4", "space_group": "I4_1md", "property": "large polarons", "method": {"name": "r²SCAN, by Fröhlich's model and Feynman's solution of it, from the band masses, the Born charges and the vibrations at Γ", "program": "dft", "known_error": "In our tests on six simple semiconductors and halides, the electrons' coupling lay within 20% of the value that follows from measurements in five (listed by Devreese, arXiv:cond-mat/0004497) and was half of it in CuCl (whose measured phonon we took from memory), and holes, edges of d or f bands and compounds of Pb, Bi or Po weren't tested."}, "notes": ["Spin–orbit coupling is left out. Where an edge is made of the levels of Sb, other than s levels, it can change that carrier's mass severalfold, and the other values change with the mass.", "Masses are in electron masses, at the polar phonons' energy from each band edge, and α is the Fröhlich coupling. The model leaves out short-range forces, which can trap a carrier whatever its α.", "Here k is in the reciprocal vectors of the cell that is given."], "caution": "Some of these results are doubtful; see the notes after them.", "values": {"electron_frohlich_coupling": 0.736, "electron_polaron_binding_meV": 41, "electron_polaron_mass_m_e": 0.54, "hole_frohlich_coupling": 1.76, "hole_polaron_binding_meV": 99, "hole_polaron_mass_m_e": 4.3, "mean_longitudinal_polar_phonon_meV": 54}, "structure": {"cell": {"a": 6.553, "c": 6.245}, "sites": [["Rh", "4a", 0, 0, 0], ["Sb", "4a", 0, 0, 0.4926], ["O", "8b", 0, 0.192, 0.7406], ["O", "8b", 0, 0.1924, 0.2511]], "relaxed_in": "r²SCAN", "starting_structure": "a calculated one from the Materials Project"}, "ground_state": {"method": "r²SCAN", "program": "dft", "energy_above_hull_meV_per_atom": 0, "magnetic_order": "none"}, "notes_on_the_results": {"notes": ["ε∞ is 6.71 and ε₀ is 12.0, and 1/ε∞ − 1/ε₀, as a mean over directions, is 0.0660. The longitudinal polar modes that screen most lie between 19 and 92 meV. One mean stands for them only roughly.", "Electrons, at Γ: the conductivity mass is 0.47, and α uses ⟨√m⟩² = 0.47. Summed over the polar modes, α is 0.74, and with a mean phonon of 55 meV the length √(ħ/2mω) is 12.1 Å. The polaron is bound by 40.7 meV, and its mass is 0.54.", "Holes, at a point near k = (0, 0, 0.6): the conductivity mass is 3.0, and α uses ⟨√m⟩² = 2.7. Summed over the polar modes, α is 1.76, and with a mean phonon of 55 meV the length √(ħ/2mω) is 5.1 Å. The polaron is bound by 98.8 meV, and its mass is 4.3. So heavy a carrier, with so short a length, may really be a small polaron, which this model doesn't describe. Another valley at a point near k = (0.51, 0, 0), 0.09 eV further from the gap, is left out.", "Each band within 0.12 eV of an edge is calculated out to 0.4 Å⁻¹ from it, and interpolated smoothly between the calculated directions. The conductivity mass is from the carriers' mean squared speed in those bands, by Boltzmann's weights. Their kT is set to two fifths of the phonons' energy, so that a parabolic band's current would be carried at that energy.", "For the coupling and the range of masses, a band is taken as a parabola in each direction, which understates α and the polaron's mass where it flattens further out. Where it doesn't reach the phonons' energy, the parabola is fitted where it comes nearest to that, and is rough. In the coupling, a split-off band counts by its Boltzmann factor at 300 K, or is left out if it's over 0.04 eV away and flat in some direction. A polaron's mass is the conductivity mass times the factor that Feynman's whole solution gives for the ellipsoid that best fits its band.", "The stiffness against its softest strain is too small, or too uncertain, to tell whether the structure is mechanically stable.", "With so narrow a calculated gap, ε∞ and a light band's mass can be far off, and the polarons' values with them.", "The remaining notes are on the crystal's structure and ground state.", "An estimate puts this formula's other structure higher. It rests on a stored DFT result in the DFT code's r²SCAN+D4, shifted by a fit to the scale of the DFT code's r²SCAN. Only the shift depends on a structure that a learned potential relaxed.", "In our tests on compounds of Rh, Ir, Pd, Pt or Au with oxygen or a halogen, so narrow a gap in r²SCAN was typically 45 to 65% narrower than HSE06's, which may itself be too wide."]}, "run_times": {"this_property": ["r²SCAN DFPT Γ-point phonons, permittivity and Born charges with their ground state (12 atoms, 192 k-points, further k-points of its own for the field's response): 43 s on 16 vCPUs (AMD EPYC).", "r²SCAN single point with band energies, 6 runs (12 atoms, 192 k-points): from 8 s (bands at 1 k-point) to 16 s (bands at 49 k-points) on 4 vCPUs (AMD EPYC), summing to 68 s.", "Together these used 16 vCPU-minutes."]}}